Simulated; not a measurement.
{"formula": "Sr2AgSb", "space_group": "Amm2", "property": "optical response and colour of a metal", "method": {"name": "r²SCAN+rVV10", "program": "dft", "known_error": "In our tests on 21 metals, its reflectance near 633 nm missed the measured one by 4 percentage points in the median, but by 19 to 28 in copper, TiN and AuAl₂, and in an earlier test by 38 in VN."}, "notes": ["The spectrum is that of independent particles, without local fields or spin–orbit coupling. The free electrons' damping isn't calculated, but taken as 0.1 eV. The transitions between bands are smeared by 0.1 eV, and their lifetimes, which would smooth peaks and dips, are left out.", "A reflectance is a flat surface's at normal incidence, and the colour is that of its mirror reflection in daylight. They and ε are means over polarisations. The film is free-standing and has that mean ε, and the sunlight is AM1.5G. The sphere is far smaller than the wavelength, and a value for a range is a mean over photon energy. The dip is the lowest clear local minimum from 390 to 750 nm, and its place is only rough.", "r²SCAN+rVV10 puts the filled d bands of Ag too high, so any transitions from them begin too low, in a true metal by some tenths of an eV."], "caution": "Some of these results are doubtful; see the notes after them.", "structure": {"cell": {"a": 4.74, "b": 4.523, "c": 12.088}, "sites": [["Sr", "2a", 0, 0, 0], ["Sr", "2b", 0.5, 0, 0.2782], ["Ag", "2a", 0, 0, 0.7156], ["Sb", "2b", 0.5, 0, 0.5621]], "relaxed_in": "r²SCAN+rVV10", "starting_structure": "a calculated one from the Alexandria database"}, "values": {"unscreened_plasma_energy_of_free_electrons_eV": null, "polarisation_of_plasmon_and_onset": "none, as they are those of the mean ε", "lowest_plasmon_eV": null, "interband_onset_eV": null, "reflectance_percent": {"450 nm": 36, "550 nm": 33, "633 nm": 44, "650 nm": 45}, "permittivity_at_633_nm": {"ε1": 3.0, "ε2": 14}, "dip_in_reflectance": {"wavelength_nm": 520, "reflectance_percent": 31}, "interband_ε2": {"0.5 eV": 16, "0.75 eV": 11, "1 eV": 6.5, "1.25 eV": 7.1, "1.5 eV": 9.4, "2 eV": 13, "3 eV": 11, "5 eV": 5.5}, "colour_CIELAB": {"L*": 66, "a*": 10, "b*": -1, "C*": 10}, "sunlight_absorbed_by_an_opaque_piece_percent": 62, "daylight_through_a_10_nm_film_percent": 43, "width_of_hyperbolic_range_eV": 0.0, "absorption_of_a_small_sphere_in_water_um2_per_um3": {"400 to 700 nm": 14, "700 to 1350 nm": 4.4}, "mean_interband_ε2_from_800_to_2500_nm": 9.2}, "ground_state": {"method": "r²SCAN+rVV10", "program": "dft", "energy_above_hull_meV_per_atom": 101, "magnetic_order": "none"}, "notes_on_the_results": {"notes": ["In this method it is a semimetal, whose few free carriers depend on how the Fermi level is smeared. Their plasma energy comes out about 0.7 eV (0.6 along a, 0.9 along b and 0.7 along c), which is too rough to count as a value, and the plasmon gets none either.", "Up to 8 eV, the mean ε₂ of the transitions between bands has local peaks of 18 at 1.8 eV and 12 at 3.1 eV. It is already over 1 at 0.3 eV, the lowest energy that is looked at, so no onset is given.", "At 633 nm, by axis, ε is 0.74 + 20i along a, 5.3 + 8.6i along b and 2.8 + 14i along c. Depending on the polarisation, it reflects 53% along a, 33% along b and 45% along c, a contrast of 20 points.", "Between 0.5 and 5 eV, a small sphere of it in water absorbs with its most prominent peak at 2.20 eV, where its cross-section for each volume is 16 μm² per μm³ and ε is 1.4 + 11i for the polarisation that absorbs most. By 5 eV that cross-section has risen further, to 81. The sphere's plasmon needs ε₁ near −3.5 and a small ε₂.", "From 3.22 eV to 5.12 eV, ε₁ is negative for one polarisation and positive for another, and that is the widest of several such stretches. But to count as hyperbolic it has to be larger in size than ε₂ in both, and no such range is 0.05 eV wide. Within that stretch it comes nearest at 3.42 eV, where ε is −2.2 + 8.9i along a, 3.5 + 9.3i along b and −3.8 + 9.5i along c.", "The remaining notes are on the crystal's structure and ground state.", "Another structure of this formula, one built by analogy with a form of Sr₂AuSb, in space group Fm-3m, lies 16 meV per atom below the crystal.", "The ground state's bands, in r²SCAN+rVV10, touch or overlap only slightly, and that functional can close a real gap."]}, "run_times": {"this_property": ["r²SCAN+rVV10 single point with independent-particle optics (4 atoms, 480 k-points, 240-point k-mesh for the optics, 73 bands, k·p interpolation between the k-points): 56 s on 4 vCPUs (Intel Xeon)."]}}